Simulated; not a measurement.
{"formula": "Au2GeTe2", "space_group": "P2_1/c", "property": "refractive index and optical absorption", "method": {"name": "r²SCAN+rVV10 by independent particles, moved to HSE06's gap, without excitons, local fields, phonons or spin–orbit coupling", "program": "dft", "known_error": "In our tests on 54 crystals with direct gaps over 1.2 eV, it missed the refractive index measured below the gap by 3% on average, while Abbe numbers were about a quarter too high, and absorption near the edge was often only half the measured."}, "notes": ["Local fields would lower the index and the absorption most for light polarised perpendicular to its layers. In our tests on four layered semiconductors, that index less the one within the layers was 0.2 to 0.6 too high, so a large birefringence may be half the real one, and a small one many times too small or of the wrong sign. If p, d or f levels of Au and Te form a band edge, spin–orbit coupling mixes them, which can brighten a weak or forbidden transition, though not one that parity forbids, and can shrink the spread between polarisations.", "Coordinates of k are in the reciprocal axes of the conventional cell.", "The remaining notes are on the crystal's structure and ground state.", "Without spin–orbit coupling, a narrow gap in r²SCAN+rVV10 of a compound of Sb, Te, Hg or Tl can be too wide as well as too narrow."], "caution": "Some of these results are doubtful; see the notes after them.", "values": {"refractive_index_at_long_wavelengths": 4.24, "electronic_permittivity": 18.0, "refractive_index_at_589_nm": 3.88, "refractive_index_at_589_nm_by_polarisation": {"along b": 3.5, "at 48° from c": 4.04, "at 40° from a": 4.22}, "birefringence_at_long_wavelengths": 0.665, "birefringence_at_589_nm": 0.718, "abbe_number": null, "onset_of_direct_absorption_at_1_per_μm_eV": 0.78, "onset_above_band_gap_eV": 0.07, "onset_of_direct_absorption_at_10_per_μm_eV": 1.29, "direct_absorption_at_589_nm_per_μm": 40, "efficiency_of_an_ideal_solar_cell_0.5_μm_thick_by_direct_absorption_percent": 21.8}, "structure": {"cell": {"a": 9.604, "b": 7.667, "c": 7.869, "beta": 98.36}, "sites": [["Au", "4e", -0.0275, 0.0919, 0.1615], ["Au", "4e", 0.2734, 0.0594, 0.4774], ["Ge", "4e", 0.2162, 0.7533, 0.06], ["Te", "4e", 0.1732, 0.178, 0.7506], ["Te", "4e", 0.4116, 0.7998, 0.3423]], "relaxed_in": "r²SCAN+rVV10", "starting_structure": "a calculated one from the Alexandria database"}, "ground_state": {"method": "r²SCAN+rVV10", "program": "dft", "energy_above_hull_meV_per_atom": 109, "magnetic_order": "none"}, "notes_on_the_results": {"notes": ["Every transition is moved up by 0.29 eV, which makes the least direct gap 0.78 eV, as in HSE06. The band gap in HSE06 is 0.70 eV, and without phonons nothing is absorbed between the two.", "The transition across r²SCAN+rVV10's least direct gap, at a point near k = (0.36, 0.15, 0.24), is weak: its Kane energy 2|p|²/m is 0.83 eV, as a mean over polarisations. The first transition at that point whose mean Kane energy is 1 eV or more lies 0.57 eV higher.", "Some polarisation reaches 1 per μm at 0.78 eV, and at 0.86 eV all of them do, a spread of 0.08 eV. The first polarisation lies at 49° from c and the last along b, 90° apart.", "Up to 8 eV, the mean ε₂, smoothed by 0.1 eV, has peaks of 18 at 1.7 eV and 17 at 2.9 eV.", "Light of 589 nm lies above the direct gap, so the index there is the real part of a complex one, which we haven't tested and which can change fast with the wavelength. The mean index doesn't rise from 656 nm to 486, where it is 4.11 and 3.81, so it has no Abbe number.", "Sunlight (AM1.5G) offers 60.5 mA/cm² above the band gap of 0.70 eV, of which a film 500 nm thick on a mirror, with no reflection at its front, absorbs 55.6 by direct transitions. With only the radiative loss of a perfect absorber with that gap, a film's efficiency would be 21.8%.", "Spin–orbit coupling, which is left out, narrows the least direct gap by 0.06 eV, and may move the onsets by as much.", "The onsets share the error of HSE06's gap. In our tests on 27 semiconductors to which it gave under 1 eV, HSE06 missed the measured gap by 0.2 eV on average.", "The remaining notes are on the crystal's structure and ground state.", "The crystal's relaxation moved far from the starting structure.", "The ground state's band edges weren't searched for again with spin–orbit coupling, so its gap with that may be too wide."]}, "run_times": {"this_property": ["HSE06 single point with band energies (20 atoms, 30 k-points, bands at 8 k-points): 34 s on 32 vCPUs (AMD EPYC).", "r²SCAN+rVV10 single point with independent-particle optics (20 atoms, 60 k-points, 30-point k-mesh for the optics, 270 bands, k·p interpolation between the k-points): 84 s on 16 vCPUs (Intel Xeon).", "r²SCAN+rVV10 single point with independent-particle optics (20 atoms, 60 k-points, 1 k-point for the optics, 26 empty bands): 26 s on 16 vCPUs (Intel Xeon).", "Together these used 47 vCPU-minutes."]}}